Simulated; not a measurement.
{"series": "Ions by the loss of O from Hf(O)Hₙ, in the gas", "what_changes": "the number of H ligands, n", "about": "These values are gathered from the members' own records, and the series may have further members that aren't given here. A pair of members is compared in the methods that have both. The methods disagree on it if two put it in opposite orders, each by more than any stated margin, and it's otherwise too close to tell if one is within that margin. Signs are counted likewise. A percentage is null where the mean size is within the margin. Agreement between methods doesn't show that they're right.", "quantities": [{"quantity": "the threshold at 0 K of dissociative attachment, with the electron on what is lost, in eV", "methods_and_checks": ["A threshold is the least energy that an electron has to bring for the parts at rest, with no barrier or resonance calculated, and a negative one means that the step gives out energy. Single points in PySCF, in a triple-zeta basis with diffuse functions (quadruple zeta for CCSD(T)), on ωB97X-D3(BJ) structures, with a shared spin–orbit shift and, unless the value is vertical, zero-point energy. A member may never have been made. Each ion has the lowest form that any start reached. Other isomers weren't searched for, and may lie lower. Thresholds of attachment aren't checked against measurements."], "members": [{"member": "e⁻ + HfO → Hf + O⁻", "note": "The spin–orbit shift, which is only rough for a transition metal's ions, is 0.16 eV for this value. One determinant may give only part of the spin–orbit lowering of the free Hf, so thresholds that produce it may be too high.", "ωB97M-V": 6.73, "PBE0-D3(BJ)": 6.79, "r²SCAN-D4": 6.74, "B2GP-PLYP-D3(BJ)": 7.11, "CCSD(T)": 7.05}, {"member": "e⁻ + Hf(O)H → HfH + O⁻", "ωB97M-V": 6.14, "PBE0-D3(BJ)": 6.46, "r²SCAN-D4": 6.6, "B2GP-PLYP-D3(BJ)": 6.58, "CCSD(T)": 6.33}, {"member": "e⁻ + Hf(O)H2 → HfH2 + O⁻", "note": "In ωB97M-V, HfH2 is a mixture of spins (⟨S²⟩ is 0.32, against 0.00 for a pure singlet), and no energy is corrected for that.", "ωB97M-V": 6.32, "PBE0-D3(BJ)": 6.41, "r²SCAN-D4": 6.53, "B2GP-PLYP-D3(BJ)": 6.68, "CCSD(T)": 6.52}], "agreement": {"margin": 0.05, "all methods": {"on_each_member's_sign": {"agree": 3, "disagree": 0}, "on_each_pair's_order": {"agree": 2, "disagree": 1}}, "PBE0-D3(BJ) against ωB97M-V": {"on_each_member's_sign": {"agree": 3, "disagree": 0}, "on_each_pair's_order": {"agree": 2, "disagree": 0, "too_close_to_tell": 1}, "mean_difference": 0.157, "mean_absolute_difference_as_percent_of_the_mean_size": 2.4, "mean_absolute_difference_in_changes_between_members_as_percent_of_their_mean_size": 44.1}, "r²SCAN-D4 against ωB97M-V": {"on_each_member's_sign": {"agree": 3, "disagree": 0}, "on_each_pair's_order": {"agree": 2, "disagree": 1}, "mean_difference": 0.227, "mean_absolute_difference_as_percent_of_the_mean_size": 3.5, "mean_absolute_difference_in_changes_between_members_as_percent_of_their_mean_size": 76.3}, "B2GP-PLYP-D3(BJ) against ωB97M-V": {"on_each_member's_sign": {"agree": 3, "disagree": 0}, "on_each_pair's_order": {"agree": 3, "disagree": 0}, "mean_difference": 0.393, "mean_absolute_difference_as_percent_of_the_mean_size": 6.1, "mean_absolute_difference_in_changes_between_members_as_percent_of_their_mean_size": 13.6}, "CCSD(T) against ωB97M-V": {"on_each_member's_sign": {"agree": 3, "disagree": 0}, "on_each_pair's_order": {"agree": 3, "disagree": 0}, "mean_difference": 0.237, "mean_absolute_difference_as_percent_of_the_mean_size": 3.7, "mean_absolute_difference_in_changes_between_members_as_percent_of_their_mean_size": 22.0}}}, {"quantity": "the threshold at 0 K of dissociative ionisation, in eV", "methods_and_checks": ["A threshold is the least energy that an electron has to bring for the parts at rest, with no barrier or resonance calculated, and a negative one means that the step gives out energy. Single points in PySCF, in a triple-zeta basis with diffuse functions (quadruple zeta for CCSD(T)), on ωB97X-D3(BJ) structures, with a shared spin–orbit shift and, unless the value is vertical, zero-point energy. A member may never have been made. Each ion has the lowest form that any start reached. Other isomers weren't searched for, and may lie lower. The check that follows covers only the members that are marked as within it. On 16 measured thresholds of dissociative ionisation (of halomethanes, three hydrides and three carbonyls), ωB97M-V is off by a mean of 0.25 eV (2.1%), which passes the limit of 3% that was set beforehand, as do its trends."], "members": [{"member": "e⁻ + HfO → Hf⁺ + O + 2 e⁻", "note": "The spin–orbit shift, which is only rough for a transition metal's ions, is 0.34 eV for this value. In ωB97M-V, Hf⁺ is a mixture of spins (⟨S²⟩ is 0.91, against 0.75 for a pure doublet), and no energy is corrected for that. Its own record has more doubts.", "ωB97M-V": 14.66, "PBE0-D3(BJ)": 14.73, "r²SCAN-D4": 14.78, "B2GP-PLYP-D3(BJ)": 14.98, "CCSD(T)": 14.87}, {"member": "e⁻ + Hf(O)H → HfH⁺ + O + 2 e⁻", "note": "In ωB97M-V, HfH⁺ is a mixture of spins (⟨S²⟩ is 0.50, against 0.00 for a pure singlet), and no energy is corrected for that.", "ωB97M-V": 14.38, "PBE0-D3(BJ)": 14.57, "r²SCAN-D4": 14.87, "B2GP-PLYP-D3(BJ)": 14.7, "CCSD(T)": 14.58}, {"member": "e⁻ + Hf(O)H2 → HfH2⁺ + O + 2 e⁻", "ωB97M-V": 14.86, "PBE0-D3(BJ)": 14.8, "r²SCAN-D4": 15.09, "B2GP-PLYP-D3(BJ)": 15.01, "CCSD(T)": 14.99}], "agreement": {"margin": 0.05, "all methods": {"on_each_member's_sign": {"agree": 3, "disagree": 0}, "on_each_pair's_order": {"agree": 1, "disagree": 1, "too_close_to_tell": 1}}, "PBE0-D3(BJ) against ωB97M-V": {"on_each_member's_sign": {"agree": 3, "disagree": 0}, "on_each_pair's_order": {"agree": 3, "disagree": 0}, "mean_difference": 0.0667, "mean_absolute_difference_as_percent_of_the_mean_size": 0.7, "mean_absolute_difference_in_changes_between_members_as_percent_of_their_mean_size": 52.1}, "r²SCAN-D4 against ωB97M-V": {"on_each_member's_sign": {"agree": 3, "disagree": 0}, "on_each_pair's_order": {"agree": 2, "disagree": 1}, "mean_difference": 0.28, "mean_absolute_difference_as_percent_of_the_mean_size": 1.9, "mean_absolute_difference_in_changes_between_members_as_percent_of_their_mean_size": 77.1}, "B2GP-PLYP-D3(BJ) against ωB97M-V": {"on_each_member's_sign": {"agree": 3, "disagree": 0}, "on_each_pair's_order": {"agree": 2, "disagree": 0, "too_close_to_tell": 1}, "mean_difference": 0.263, "mean_absolute_difference_as_percent_of_the_mean_size": 1.8, "mean_absolute_difference_in_changes_between_members_as_percent_of_their_mean_size": 35.4}, "CCSD(T) against ωB97M-V": {"on_each_member's_sign": {"agree": 3, "disagree": 0}, "on_each_pair's_order": {"agree": 3, "disagree": 0}, "mean_difference": 0.18, "mean_absolute_difference_as_percent_of_the_mean_size": 1.2, "mean_absolute_difference_in_changes_between_members_as_percent_of_their_mean_size": 16.7}}}, {"quantity": "the threshold at 0 K of dissociative attachment, with the electron on what remains, in eV", "methods_and_checks": ["A threshold is the least energy that an electron has to bring for the parts at rest, with no barrier or resonance calculated, and a negative one means that the step gives out energy. Single points in PySCF, in a triple-zeta basis with diffuse functions (quadruple zeta for CCSD(T)), on ωB97X-D3(BJ) structures, with a shared spin–orbit shift and, unless the value is vertical, zero-point energy. A member may never have been made. Each ion has the lowest form that any start reached. Other isomers weren't searched for, and may lie lower. Thresholds of attachment aren't checked against measurements."], "members": [{"member": "e⁻ + Hf(O)H → HfH⁻ + O", "ωB97M-V": 7.39, "PBE0-D3(BJ)": 7.37, "r²SCAN-D4": 7.58, "B2GP-PLYP-D3(BJ)": 7.72, "CCSD(T)": 7.42}, {"member": "e⁻ + Hf(O)H2 → HfH2⁻ + O", "note": "In the reference determinant of B2GP-PLYP-D3(BJ), HfH2⁻ is a mixture of spins (⟨S²⟩ is 1.10, against 0.75 for a pure doublet), which makes B2GP-PLYP-D3(BJ) less sure.", "ωB97M-V": 7.26, "PBE0-D3(BJ)": 7.19, "r²SCAN-D4": 7.39, "B2GP-PLYP-D3(BJ)": 7.54, "CCSD(T)": 7.24}], "agreement": {"margin": 0.05, "all methods": {"on_each_member's_sign": {"agree": 2, "disagree": 0}, "on_each_pair's_order": {"agree": 1, "disagree": 0}}, "PBE0-D3(BJ) against ωB97M-V": {"on_each_member's_sign": {"agree": 2, "disagree": 0}, "on_each_pair's_order": {"agree": 1, "disagree": 0}, "mean_difference": -0.045, "mean_absolute_difference_as_percent_of_the_mean_size": 0.6, "mean_absolute_difference_in_changes_between_members_as_percent_of_their_mean_size": 38.5}, "r²SCAN-D4 against ωB97M-V": {"on_each_member's_sign": {"agree": 2, "disagree": 0}, "on_each_pair's_order": {"agree": 1, "disagree": 0}, "mean_difference": 0.16, "mean_absolute_difference_as_percent_of_the_mean_size": 2.2, "mean_absolute_difference_in_changes_between_members_as_percent_of_their_mean_size": 46.2}, "B2GP-PLYP-D3(BJ) against ωB97M-V": {"on_each_member's_sign": {"agree": 2, "disagree": 0}, "on_each_pair's_order": {"agree": 1, "disagree": 0}, "mean_difference": 0.305, "mean_absolute_difference_as_percent_of_the_mean_size": 4.2, "mean_absolute_difference_in_changes_between_members_as_percent_of_their_mean_size": 38.5}, "CCSD(T) against ωB97M-V": {"on_each_member's_sign": {"agree": 2, "disagree": 0}, "on_each_pair's_order": {"agree": 1, "disagree": 0}, "mean_difference": 0.005, "mean_absolute_difference_as_percent_of_the_mean_size": 0.3, "mean_absolute_difference_in_changes_between_members_as_percent_of_their_mean_size": 38.5}}}]}